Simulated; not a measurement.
{"material": "amorphous Ti₅₇Nb₄₃ oxide", "family": "optical oxide films and glasses", "design": {"base": "Ti", "second": "Nb", "second_percent": 43, "third": null, "third_percent": 0, "fourth": null, "fourth_percent": 0}, "nominal_atomic_percent": {"Nb": 13.37, "O": 68.9, "Ti": 17.73}, "method": "One cell of this glass, which learned potentials quenched from the melt and DFT then relaxed. One cell's values scatter about the glass's. Springs kept the hot anions from pairing. So fast a quench leaves more disorder than a real glass has, and the composition may really crystallise or unmix. VASP then calculated the cells in r²SCAN+rVV10 at one k-point, without spin. A cell counts as relaxed if no force is over 0.15 eV/Å. A learned potential proposes how the ions follow a strain or a field, and directions in which it slides are pinned. That can leave one cell's modulus a fifth too high. The moduli are Voigt's averages, an upper bound. Neighbours are counted within 1.32 times the cation's usual distance to its three nearest anions, and their means are over the cations. The mean bond length averages each kind of bond's median. The formation energy is from the elements' crystals and molecules, whose runs had their own cutoff and k-meshes, with no correction. The electrons' responses are plain r²SCAN's. The spectrum is of independent electrons on a finer mesh, with the empty bands raised by HSE06's shift. Tauc's line is fitted where α is 30,000 to 200,000 per cm, and no gap is given where it ends well below the cells' lowest transitions. The index is at 633 nm, from ε∞ in a finite field, with that spectrum's dispersion.", "check_against_measurements": {"summary": "Against measurements on dense films and bulk glasses of oxides and oxynitrides, this method's mean error, and its root-mean-square error in a change, were: density 1% low and 5% (45 cases); Young's modulus 18% low and 21% (29 cases); index 1% high and 3% (34 cases); dielectric constant κ 3% low and 37% (76 cases); Tauc gap 13% low and 23% (31 cases, and 1 with no value). Over amorphous materials of all sorts, they were 1% high and 2% for 50 bond lengths, and 1% high and 13% for 53 coordination numbers. No formation energy or thermal conductivity was compared.", "properties": {"density": {"bar": "met", "least_change_taken_as_resolved": "12%"}, "Young's modulus": {"bar": "missed, with an error in a change of 21% (23% among films), against a bar of 11% and 64% for predicting no change", "least_change_taken_as_resolved": "26%"}, "refractive index": {"bar": "missed, with an error in a change of 4.1% among films, against a bar of 3.5% and 19% for predicting no change", "least_change_taken_as_resolved": "7%"}, "dielectric constant κ": {"bar": "missed, with an error in a change of 37% (45% among films), against a bar of 15% and 90% for predicting no change", "least_change_taken_as_resolved": "57%"}, "Tauc gap": {"bar": "missed, with an error in a change of 23%, against a bar of 9% and 39% for predicting no change", "least_change_taken_as_resolved": "26%"}, "mean bond length": {"bar": "missed, with an error in a change of 2.7% among films, against a bar of 2% and 22% for predicting no change", "least_change_taken_as_resolved": "4%"}, "mean coordination number": {"bar": "missed, with an error in a change of 13% (15% among films), against a bar of 10% and 69% for predicting no change", "least_change_taken_as_resolved": "17%"}}}, "atoms_in_the_cell": {"Nb": 12, "O": 66, "Ti": 18}, "density_g_per_cm3": 4.165, "mean_coordination": 5.667, "mean_bond_length_angstrom": 1.948, "formation_energy_ev_per_atom": -3.082, "static_dielectric_constant": 26.168, "refractive_index": 2.328, "tauc_gap_ev": 4.051, "electronic_dielectric_constant": 5.105, "hse06_gap_between_levels_at_gamma_ev": 4.005, "failures": ["It gave no elastic constants. They came out unstable, which this method's noise can cause."], "structure_from_the_learned_potential": {"cubic_cell_side_angstrom": 10.622, "positions_angstrom": {"Nb": [[10.569, 4.224, 3.647], [1.012, 8.701, 6.804], [9.433, 6.479, 0.77], [9.397, 6.679, 6.007], [2.02, 2.542, 10.296], [4.038, 10.144, 0.65], [7.699, 1.967, 3.386], [5.332, 4.365, 4.696], [3.938, 7.379, 2.966], [0.693, 8.708, 1.961], [3.279, 5.656, 7.097], [9.91, 1.441, 9.161]], "O": [[6.201, 0.982, 3.055], [9.834, 8.52, 3.155], [4.111, 8.604, 4.312], [6.06, 3.811, 6.389], [7.71, 8.588, 9.215], [5.696, 9.601, 7.568], [8.325, 9.974, 6.366], [9.884, 1.874, 7.099], [0.963, 6.894, 0.53], [10.408, 5.696, 2.259], [9.609, 1.088, 3.98], [5.696, 6.889, 8.882], [3.083, 6.327, 9.06], [0.348, 10.104, 5.715], [10.061, 3.6, 8.888], [1.997, 4.366, 7.663], [5.886, 5.117, 0.437], [3.357, 4.407, 5.548], [4.984, 5.936, 3.563], [5.853, 2.508, 9.885], [1.255, 4.061, 0.674], [7.959, 6.258, 7.36], [3.509, 3.685, 10.342], [0.341, 7.459, 5.383], [4.054, 8.763, 9.799], [9.81, 8.115, 7.399], [8.368, 2.286, 10.007], [0.719, 3.506, 5.341], [2.402, 7.17, 6.618], [8.686, 4.877, 0.138], [5.12, 0.225, 5.354], [6.88, 3.71, 3.854], [10.153, 5.192, 7.131], [9.401, 3.138, 2.66], [5.061, 6.118, 6.232], [3.403, 6.167, 1.053], [6.96, 1.437, 7.755], [7.944, 7.061, 1.735], [1.973, 7.515, 2.86], [4.245, 1.722, 7.696], [5.912, 10.345, 0.02], [2.605, 1.542, 5.393], [4.706, 4.593, 8.334], [6.811, 9.249, 3.498], [9.409, 5.147, 4.7], [7.073, 2.649, 1.461], [8.576, 0.746, 1.818], [10.484, 10.345, 8.461], [9.921, 8.612, 0.54], [7.262, 4.313, 8.682], [9.549, 6.754, 9.474], [7.973, 7.233, 4.889], [2.595, 9.817, 7.062], [0.863, 10.47, 2.419], [4.274, 3.084, 3.74], [7.6, 1.454, 5.239], [8.734, 0.024, 9.956], [4.838, 8.464, 1.805], [2.265, 9.142, 0.745], [1.215, 8.299, 8.806], [3.907, 0.104, 2.422], [0.297, 1.598, 0.321], [1.864, 4.791, 3.337], [1.336, 2.104, 8.628], [3.121, 1.047, 0.024], [1.222, 2.418, 3.042]], "Ti": [[8.082, 8.05, 3.299], [4.349, 5.285, 10.163], [0.481, 3.533, 7.243], [7.448, 0.971, 0.385], [9.474, 8.875, 9.244], [7.025, 3.747, 0.048], [8.972, 5.112, 8.707], [3.612, 0.533, 6.49], [10.517, 1.402, 2.308], [5.704, 2.743, 8.083], [9.526, 0.598, 5.767], [1.732, 5.505, 1.609], [5.184, 10.093, 3.617], [6.223, 5.678, 7.613], [6.751, 0.201, 6.506], [2.565, 3.04, 4.384], [5.897, 8.767, 9.1], [2.357, 7.757, 9.983]]}}, "structure_relaxed_by_dft": {"cubic_cell_side_angstrom": 10.653, "positions_angstrom": {"Nb": [[10.577, 4.251, 3.675], [1.028, 8.743, 6.849], [9.474, 6.486, 0.76], [9.431, 6.726, 6.047], [2.041, 2.556, 10.312], [4.045, 10.177, 0.65], [7.719, 1.979, 3.421], [5.324, 4.391, 4.705], [3.964, 7.399, 2.954], [0.703, 8.728, 1.957], [3.294, 5.677, 7.124], [9.936, 1.444, 9.206]], "O": [[6.216, 0.983, 3.094], [9.874, 8.508, 3.14], [4.163, 8.613, 4.308], [6.093, 3.856, 6.415], [7.733, 8.58, 9.31], [5.768, 9.599, 7.633], [8.349, 10.024, 6.421], [9.919, 1.871, 7.134], [0.976, 6.913, 0.536], [10.447, 5.701, 2.254], [9.63, 1.094, 3.998], [5.69, 6.876, 8.902], [3.084, 6.355, 9.081], [0.332, 10.131, 5.761], [10.073, 3.604, 8.914], [1.985, 4.409, 7.655], [5.901, 5.125, 0.419], [3.384, 4.399, 5.565], [5.005, 5.937, 3.562], [5.847, 2.554, 9.893], [1.28, 4.045, 0.717], [7.98, 6.292, 7.39], [3.486, 3.721, 10.272], [0.346, 7.495, 5.421], [4.07, 8.779, 9.839], [9.838, 8.152, 7.437], [8.369, 2.289, 10.043], [0.704, 3.515, 5.359], [2.41, 7.194, 6.653], [8.708, 4.883, 0.139], [5.138, 0.197, 5.401], [6.883, 3.701, 3.883], [10.149, 5.197, 7.142], [9.415, 3.148, 2.695], [5.074, 6.137, 6.227], [3.411, 6.146, 1.048], [6.993, 1.463, 7.796], [7.98, 7.071, 1.718], [1.999, 7.537, 2.85], [4.27, 1.743, 7.678], [5.916, 10.392, 0.038], [2.603, 1.551, 5.385], [4.716, 4.628, 8.335], [6.845, 9.265, 3.482], [9.436, 5.195, 4.713], [7.061, 2.642, 1.47], [8.604, 0.763, 1.837], [10.525, 10.378, 8.51], [9.963, 8.635, 0.528], [7.281, 4.335, 8.708], [9.607, 6.749, 9.498], [8.026, 7.286, 4.899], [2.609, 9.859, 7.072], [0.845, 10.496, 2.427], [4.278, 3.094, 3.736], [7.605, 1.458, 5.271], [8.748, 0.028, 9.98], [4.848, 8.455, 1.76], [2.263, 9.185, 0.735], [1.221, 8.338, 8.84], [3.933, 0.062, 2.433], [0.287, 1.614, 0.308], [1.859, 4.806, 3.368], [1.347, 2.133, 8.64], [3.128, 1.06, 0.039], [1.216, 2.428, 3.058]], "Ti": [[8.115, 8.06, 3.285], [4.378, 5.323, 10.163], [0.467, 3.548, 7.259], [7.48, 0.964, 0.398], [9.506, 8.901, 9.284], [7.048, 3.747, 0.063], [8.99, 5.117, 8.729], [3.608, 0.562, 6.479], [10.551, 1.41, 2.318], [5.725, 2.767, 8.093], [9.552, 0.609, 5.792], [1.741, 5.508, 1.625], [5.228, 10.126, 3.642], [6.254, 5.687, 7.595], [6.768, 0.213, 6.56], [2.571, 3.072, 4.38], [5.924, 8.748, 9.152], [2.366, 7.783, 10.018]]}}, "run_times": ["melt and quench on the learned potential PET-MAD-S 1.6 (with VASP's single points, to correct its pressure), 6 runs (96 to 103 atoms): 5,205 to 5,904 s each on 4 vCPUs (AMD EPYC).", "r²SCAN+rVV10 relaxation in VASP, 6 runs (96 to 103 atoms): 437 to 1,441 s each on 16 vCPUs (AMD EPYC, Intel Xeon).", "r²SCAN response to a field in VASP, 4 runs (96 to 103 atoms): 1,576 to 2,802 s each on 16 vCPUs (AMD EPYC, Intel Xeon).", "r²SCAN+rVV10 force constants in VASP, 4 runs (96 to 103 atoms): 619 to 1,651 s each on 16 vCPUs (AMD EPYC, Intel Xeon).", "r²SCAN+rVV10 elastic constants in VASP, 5 runs (103 atoms): 1,748 to 3,367 s each on 16 vCPUs (AMD EPYC).", "HSE06 levels in VASP, 4 runs (96 to 103 atoms): 172 to 397 s each on 16 vCPUs (AMD EPYC, Intel Xeon).", "r²SCAN optical spectrum in VASP, 4 runs (96 to 103 atoms): 699 to 1,243 s each on 16 vCPUs (AMD EPYC, Intel Xeon).", "r²SCAN+rVV10 elastic constants in VASP, with no result: 960 s on 16 vCPUs (AMD EPYC)."]}